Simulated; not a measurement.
{"formula": "Cs2CeCo2O6", "space_group": "R-3m", "property": "magnetic ground state among collinear orders", "method": {"name": "r²SCAN+U (U = 1 eV on Ce and 2.3 eV on Co)", "program": "dft", "known_error": "On oxides and halides with a U in our tests, it told rightly whether a magnet has a net moment or is an antiferromagnet in 158 of 184, missed measured ordered moments by 0.3 μB on average, and gave an order to 10 of 11 that really have none."}, "notes": ["The moments are spins alone, and a site's is that within a sphere whose radius is about 0.4 of its atom's shortest bond.", "In our tests on oxides, the gap in r²SCAN with a U missed measured ones by 0.5 eV on average, and was about as often too wide as too narrow."], "caution": "Some of these results are doubtful; see the notes after them.", "structure": {"cell": {"a": 6.178, "c": 19.101}, "sites": [["Cs", "6c", 0, 0, 0.2118], ["Ce", "3a", 0, 0, 0], ["Co", "6c", 0, 0, 0.4049], ["O", "18h", 0.1649, 0.8351, 0.5956]], "relaxed_in": "r²SCAN+U (U = 1 eV on Ce and 2.3 eV on Co)", "starting_structure": "a calculated one from the Alexandria database"}, "values": {"magnetic_order": "antiferromagnetic", "kind_of_order_is_decided_in_this_method": true, "net_moment_μB_per_formula_unit": 0.0, "site_moments_μB": {"Ce": [0.06, -0.06], "Co": [2.7, -2.7], "O": [0.26, -0.26]}, "list_of_orders": [{"order": "the ground state's order (spins opposed in all of the Co–Co pairs at 3.63 Å and 2/3 at 4.49 Å)", "energy_meV_per_magnetic_atom": -15.9}, {"order": "spins opposed in all of the Co–Co pairs at 3.63 Å and all at 4.49 Å", "energy_meV_per_magnetic_atom": -15.5}, {"order": "spins opposed in none of the Co–Co pairs at 3.63 Å and 2/3 at 4.49 Å", "energy_meV_per_magnetic_atom": -13.3}, {"order": "spins opposed in none of the Co–Co pairs at 3.63 Å and all at 4.49 Å", "energy_meV_per_magnetic_atom": -12.6}, {"order": "parallel spins", "energy_meV_per_magnetic_atom": 0}]}, "ground_state": {"method": "r²SCAN+U", "program": "dft", "energy_above_hull_meV_per_atom": 94}, "notes_on_the_results": {"notes": ["By their coarse meshes of k-points, the list's energies can be several meV off.", "Spins are opposed in all of the Co–Co pairs at 3.63 Å and in 2/3 at 4.49 Å. The spins form (101) layers 1.0 to 4.2 Å apart, two up and two down.", "This is the lowest state found from nine collinear starts. The list's distances and energies, per Co, are from rougher runs with fewer k-points, on the structure relaxed from parallel spins. With the full k-points, and relaxed only where that promised a gain, this state lies 15.9 meV per Co below parallel spins. Relaxing this order promised next to no gain, so its structure is the one to which the parallel start relaxed. The list leaves out further states, from −10.9 up.", "The electrons with a U may settle in several states, and this is the lowest that a search found in this cell."]}}